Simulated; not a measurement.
{"formula": "KCrO3F", "space_group": "P1", "property": "effective masses", "method": {"name": "r²SCAN without spin–orbit coupling or phonons, as the bare bands' conductivity masses, averaged over each edge's carriers at 300 K", "program": "The DFT code and BoltzTraP2 26.3.1"}, "notes": ["A carrier's mass is the harmonic mean over directions.", "The distance to the next band is the least at one k-point, among the states within 0.1 eV of the edge.", "A density-of-states mass gives the effective density of states at 300 K, and can lie under the conductivity mass where a band isn't parabolic.", "Values are capped at 50 mₑ. A heavier mass is only rough, and the interpolation's noise can make it far too light.", "Coordinates of k are in the reciprocal axes of the conventional cell.", "The remaining notes are on the crystal's structure and ground state.", "In a chromate or an alkali metal's vanadate, the gap in r²SCAN can be too wide, as four were by 15 to 23% in our tests."], "caution": "Some of these results are doubtful; see the notes after them.", "structure": {"cell": {"a": 5.482, "b": 5.484, "c": 7.444, "alpha": 110.99, "beta": 111.3, "gamma": 90.01}, "sites": [["K", "1a", 0, 0, 0], ["K", "1a", 0.2511, 0.7514, 0.5], ["Cr", "1a", 0.4812, 0.4946, 0.9942], ["Cr", "1a", 0.7445, 0.2367, 0.4946], ["O", "1a", 0.3343, 0.4726, 0.1395], ["O", "1a", 0.3163, 0.6427, 0.8492], ["O", "1a", 0.4514, 0.0787, 0.3529], ["O", "1a", 0.5169, 0.2077, 0.8562], ["O", "1a", 0.8905, 0.2762, 0.3537], ["O", "1a", 0.9099, 0.0812, 0.633], ["F", "1a", 0.7171, 0.5531, 0.657], ["F", "1a", 0.7998, 0.682, 0.1487]], "relaxed_in": "r²SCAN", "starting_structure": "a calculated one from the Materials Project"}, "values": {"electron_mass_mₑ": 7.8, "electron_masses_by_direction_mₑ": {"at 17° from a": 6.0, "at 21° from the normal to the ac plane": 7.9, "at 19° from c": 11}, "electron_density_of_states_mass_mₑ": 6.4, "effective_density_of_conduction_states_at_300_K_per_cm3": 4.1e+20, "conduction_bottom_at": "Γ", "distance_to_the_next_conduction_band_eV": 0.02, "hole_mass_mₑ": 18, "hole_masses_by_direction_mₑ": {"at 5° from b": 8.0, "at 17° from [111]": 33, "at 21° from a": "over 50"}, "hole_density_of_states_mass_mₑ": 18, "effective_density_of_valence_states_at_300_K_per_cm3": 1.9e+21, "valence_top_at": "near k = (0.17, −0.03, 0.22)", "distance_to_the_next_valence_band_eV": 0.06}, "ground_state": {"method": "r²SCAN", "program": "dft", "energy_above_hull_meV_per_atom": 0, "magnetic_order": "none"}, "notes_on_the_results": {"notes": ["Holes, whose edge lies at a point near k = (0.17, −0.03, 0.22): 8.04 mₑ at 5° from b, 33.1 at 17° from [111] and 100 at 21° from a, with a harmonic mean of 18.3. Their density-of-states mass, with all bands and valleys, is 17.8 mₑ. At the edge's own wavevector, the next band lies 0.24 eV lower. Among the states within 0.1 eV of the edge, that vertical distance falls to about 0.06 eV."], "on_the_method": {"known_error": "We have no test on bands as narrow as its electrons' and holes', whose masses depend strongly on the functional, and whose real carriers often hop as small polarons."}}, "run_times": {"this_property": ["r²SCAN single point with band energies, 4 runs (12 atoms, 54 k-points): from 20 s (bands at 170 k-points) to 29 s (bands at 320 k-points) on 16 vCPUs (Intel Xeon), summing to 1.7 min.", "r²SCAN single point with band energies (12 atoms, 54 k-points, bands at 1 k-point): 16 s on 4 vCPUs (Intel Xeon).", "BoltzTraP2, band interpolation and Boltzmann transport (12 atoms, 7 bands, 434 irreducible k-points): 5 s on 4 vCPUs (AMD EPYC).", "Together these used 28 vCPU-minutes."]}}